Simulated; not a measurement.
{"formula": "Ca5VO6", "space_group": "C2/m", "property": "thermal expansion", "method": {"name": "the quasi-harmonic approximation to first order (Grüneisen's relation), by finite displacements in r²SCAN+U", "program": "The DFT code for the forces and stresses, with our own scripts for the phonons and their sums", "known_error": "In our test of r²SCAN on 31 insulators without moments, mostly simple and all bonded in three dimensions, the mean coefficient near 300 K was typically 9% from the measured one, and nine in ten were within 20%, while the seven whose axes were compared, all uniaxial, were typically 1 × 10⁻⁶/K off along an axis and 4 at worst, which a crystal that expands more may exceed."}, "notes": ["The phonons are frozen waves at 3 special wavevectors, in supercells of up to 48 atoms, with the crystal pulled and pushed by up to 0.8%.", "The modes and the stiffness are kept as at 0 K, so above 300 K a real crystal's coefficient usually rises further than these do.", "The full quasi-harmonic approximation, which lets the crystal soften as it swells and here, as a simplification, takes each frequency as a straight line in the strain, tends to overshoot in insulators.", "The listed modes are at the volume of 0 K, and their Grüneisen parameters are for pressure from all sides. A single mode's is less sure than a group's, above all at a low frequency.", "Left out are defects, melting and other changes of phase, and any anharmonicity beyond the modes' shift with strain.", "The spins are held in their order of 0 K at every temperature, so the change of volume as that order is lost, as in Invar, is left out too, as is their heat capacity.", "Heat's excitation of an ion's low-lying d or f levels isn't calculated, so where such levels are unequally filled the axes can be far off.", "A mean coefficient is over the directions, and at one temperature unless a range is named. The bulk moduli are Reuss's bound. Those at 0 and 300 K are the static lattice's at those temperatures' volumes, so they have only the softening that comes from swelling. The modes are grouped by frequency, and their Grüneisen parameters are weighted by heat capacity. Those, the thermal pressures and any compliances are at the volume of 0 K with zero-point motion, and the mean coefficient is the thermal pressure over three times the modulus there.", "Wavevectors q are in the reciprocal axes of the conventional cell. After ≡ comes the shortest equivalent one.", "The remaining notes are on the crystal's structure and ground state.", "In our tests on oxides, the gap in r²SCAN with a U missed measured ones by 0.5 eV on average, and was about as often too wide as too narrow.", "r²SCAN+U can choose the wrong magnetic order, or give one to a crystal that really has none."], "caution": "The crystal's structure or ground state is in some doubt; see the notes after the results.", "structure": {"cell": {"a": 5.77, "b": 9.994, "c": 5.762, "beta": 109.48}, "sites": [["Ca", "2a", 0, 0, 0], ["Ca", "4g", 0, 0.3354, 0], ["Ca", "4h", 0, 0.167, 0.5], ["V", "2d", 0, 0.5, 0.5], ["O", "4i", 0.2591, 0, 0.7425], ["O", "8j", 0.2426, 0.339, 0.7448]], "relaxed_in": "r²SCAN+U (U = 1 eV on V)", "starting_structure": "a calculated one from the Alexandria database"}, "values": {"mean_linear_expansion_at_300_K_1e-6_per_K": 11.1, "expansion_by_axis_at_300_K_1e-6_per_K": {"a": 10.9, "b": 11.6, "c": 10.7}, "principal_expansions_at_300_K_1e-6_per_K": [10.7, 10.9, 11.6], "mean_linear_expansion_by_temperature_1e-6_per_K": {"100 K": 4.0, "200 K": 9.1, "300 K": 11.1, "400 K": 11.9, "500 K": 12.4, "700 K": 12.8, "1000 K": 13.0, "1300 K": 13.1}, "mean_linear_expansion_from_300_to_1000_K_1e-6_per_K": 12.5, "fully_quasi_harmonic_expansion_at_300_K_1e-6_per_K": 11.6, "mean_gruneisen_parameter_at_300_K": 1.53, "mean_frequency_by_third_of_the_modes_cm-1": {"lowest": 189, "middle": 298, "highest": 415}, "gruneisen_parameter_by_third_of_the_modes": {"lowest": 1.3, "middle": 1.8, "highest": 1.5}, "part_of_mean_expansion_by_third_of_the_modes_1e-6_per_K": {"lowest": 3.6, "middle": 4.4, "highest": 3.1}, "thermal_pressure_at_300_K_MPa_per_K": 4.0, "zero_point_swelling_percent_of_volume": 0.84, "volume_at_300_K_Å3_per_atom": 13.24, "density_at_300_K_g_per_cm3": 3.63, "static_bulk_modulus_GPa": 125, "bulk_modulus_at_0_K_GPa": 121, "bulk_modulus_at_300_K_GPa": 119, "heat_capacity_at_constant_pressure_at_300_K_J_per_K_mol_atoms": 21.1, "specific_heat_at_300_K_J_per_g_K": 0.73, "calculated_wavevectors": [{"at": "q = (0, 0, 1/2)", "percent_of_zone": 25.0, "modes_as_cm-1_and_gruneisen_parameter": [[133, 1.9], [133, 1.9], [135, 1.9], [136, 1.9], [195, 1.76], [198, 1.7], [199, 1.79], [223, 1.43], [229, 1.58], [232, 1.04], [242, 1.5], [245, 2.08], [261, 0.91], [267, 0.97], [283, 2.3], [286, 2.34], [292, 1.48], [292, 1.66], [298, 1.12], [299, 2.02], [310, 0.97], [320, 0.98], [339, 1.22], [351, 1.91], [352, 1.97], [367, 1.86], [368, 1.88], [373, 1.69], [374, 1.69], [381, 1.73], [411, 1.17], [425, 1.31], [429, 1.28], [434, 1.31], [529, 1.02], [548, 1.05]]}, {"at": "q = (1/2, 1/2, 1/2)", "percent_of_zone": 50.0, "modes_as_cm-1_and_gruneisen_parameter": [[153, 0.8], [158, 0.8], [163, 1.4], [168, 1.6], [181, 1.78], [185, 1.9], [196, 1.93], [197, 0.98], [200, 0.6], [207, 1.33], [211, 0.76], [215, 0.26], [253, 1.42], [266, 2.67], [269, 1.8], [280, 2.04], [282, 2.49], [285, 2.24], [294, 1.73], [294, 1.84], [324, 1.6], [329, 1.5], [349, 1.91], [352, 1.99], [355, 1.89], [362, 1.88], [364, 2.08], [365, 2.01], [370, 1.81], [374, 1.21], [401, 1.12], [444, 0.94], [461, 1.06], [483, 1.07], [498, 0.98], [507, 1.0]]}, {"at": "q = (1, 0, 1/2) ≡ (0, 1, 1/2)", "percent_of_zone": 25.0, "modes_as_cm-1_and_gruneisen_parameter": [[166, 1.0], [174, 1.1], [176, 1.75], [177, 1.63], [180, 1.18], [186, 0.57], [186, 0.91], [187, 1.48], [201, 0.87], [206, 0.97], [224, 1.51], [226, 1.49], [264, 1.69], [272, 2.52], [273, 1.59], [282, 2.17], [283, 2.17], [287, 1.73], [291, 1.82], [301, 1.89], [319, 1.84], [325, 1.63], [325, 0.75], [348, 1.99], [352, 2.16], [362, 1.99], [363, 1.96], [366, 1.91], [367, 2.0], [379, 1.71], [437, 1.05], [443, 1.17], [474, 0.98], [476, 0.95], [481, 1.03], [482, 0.95]]}]}, "ground_state": {"method": "r²SCAN+U", "program": "dft", "energy_above_hull_meV_per_atom": 28, "magnetic_order": "antiferromagnetic"}, "notes_on_the_results": {"notes": ["As a check, a set that samples the zone more coarsely (one special wavevector, in a supercell of 24 atoms) gives a mean coefficient of 10.9 × 10⁻⁶/K and a mean Grüneisen parameter of 1.51, both at 300 K. In one direction the two sets' coefficients differ by up to 1.4 × 10⁻⁶/K. Both sets were chosen by the learned potential PET-OMat, which gives 13.7 × 10⁻⁶/K for the mean coefficient at 300 K, on a structure that the potential relaxed and DFT didn't.", "In the coarser set of wavevectors, the Grüneisen parameters of the groups of modes differ by up to 0.12, and their mean frequencies by up to 1%.", "No mode at these wavevectors has a negative Grüneisen parameter.", "In so low a symmetry the expansion's principal directions needn't be the cell's axes. That of the lowest coefficient lies at 58° to a, 90° to b and 13° to c, and that of the highest at 90° to a, 0° to b and 90° to c. At the rate that holds at 300 K, β changes by −0.01° for each 1000 K.", "In DFT the crystal has no imaginary mode at the wavevectors that were calculated for these numbers, near the volume that zero-point motion gives it. It is stable throughout the zone in the learned potential PET-OMat, on a structure that the potential relaxed and DFT didn't.", "A separate calculation of its harmonic spectrum, by frozen waves, found no imaginary mode at its own wavevectors.", "The remaining notes are on the crystal's structure and ground state.", "The lowest calculated mixture of competing phases rests on the fitted energy of V, with which that metal's compounds are usually off by 0.1 eV for each of its atoms, and seldom by over 0.3. Alloys and other metal-rich compounds of V are left out in r²SCAN+U, and one of them might lower the mixture."]}, "run_times": {"this_property": ["The learned potential PET-OMat, relaxation, and quasi-harmonic phonons in supercells (12-atom unit cell): 2.5 min on 4 vCPUs (AMD EPYC).", "r²SCAN+U single point, 374 runs (spin-polarised): from 5 s (24 atoms, 75 k-points) to 2.6 min (48 atoms, 48 k-points) on 16 vCPUs, summing to 5.2 h.", "Together these used 83 vCPU-hours."]}}